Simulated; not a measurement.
{"formula": "Sr3InAs3", "space_group": "Pnma", "property": "refractive index and optical absorption", "method": {"name": "r²SCAN+rVV10 by independent particles, moved to HSE06's gap, without excitons, local fields, phonons or spin–orbit coupling", "program": "dft", "known_error": "In our tests on 54 crystals with direct gaps over 1.2 eV, it missed the refractive index measured below the gap by 3% on average, while Abbe numbers were about a quarter too high, and absorption near the edge was often only half the measured."}, "notes": ["The onsets share the error of HSE06's gap. In our tests on 150 semiconductors to which it gave 1 to 4 eV, HSE06 missed the measured gap by 0.3 eV on average, and was up to about 1 eV too narrow in ionic ones."], "caution": "Some of these results are doubtful; see the notes after them.", "values": {"refractive_index_at_long_wavelengths": 2.99, "electronic_permittivity": 8.92, "refractive_index_at_589_nm": 3.41, "refractive_index_at_589_nm_by_polarisation": {"along a": 3.46, "along b": 3.27, "along c": 3.49}, "birefringence_at_long_wavelengths": 0.042, "birefringence_at_589_nm": 0.216, "abbe_number": null, "onset_of_direct_absorption_at_1_per_μm_eV": 1.23, "onset_above_band_gap_eV": 0.08, "onset_of_direct_absorption_at_10_per_μm_eV": 2.4, "direct_absorption_at_589_nm_per_μm": 6.6, "efficiency_of_an_ideal_solar_cell_0.5_μm_thick_by_direct_absorption_percent": 30.1}, "structure": {"cell": {"a": 13.039, "b": 4.442, "c": 14.126}, "sites": [["Sr", "4c", 0.0689, 0.25, 0.1069], ["Sr", "4c", 0.2733, 0.25, 0.2901], ["Sr", "4c", 0.3536, 0.25, 0.0014], ["In", "4c", 0.0562, 0.25, 0.7014], ["As", "4c", 0.0462, 0.25, 0.3562], ["As", "4c", 0.1008, 0.25, 0.8873], ["As", "4c", 0.2468, 0.25, 0.6253]], "relaxed_in": "r²SCAN+rVV10", "starting_structure": "a calculated one from the Alexandria database"}, "ground_state": {"method": "r²SCAN+rVV10", "program": "dft", "energy_above_hull_meV_per_atom": 0, "magnetic_order": "none"}, "notes_on_the_results": {"notes": ["Every transition is moved up by 0.27 eV, which makes the least direct gap 1.15 eV, as in HSE06. That is also its band gap.", "The transition across r²SCAN+rVV10's least direct gap, at Γ, is allowed: its Kane energy 2|p|²/m is 1.61 eV, as a mean over polarisations (0.00 along a, 4.8 along b and 0.00 along c). That is summed over the 2 transitions within about 0.03 eV of the lowest. Another strong transition lies only 0.06 eV higher, and isn't counted.", "Some polarisation reaches 1 per μm at 1.16 eV, and at 1.48 eV all of them do, a spread of 0.31 eV. By axis, it is first reached at 1.48 eV along a, 1.16 eV along b and 1.24 eV along c.", "Up to 8 eV, the mean ε₂, smoothed by 0.1 eV, has a peak of 14 at 3.6 eV.", "Light of 589 nm lies above the direct gap, so the index there is the real part of a complex one, which we haven't tested and which can change fast with the wavelength. The mean index rises by 0.4085 from 656 to 486 nm, for an Abbe number of 5.9, which doesn't count, since the crystal absorbs at or near those wavelengths.", "Sunlight (AM1.5G) offers 42.5 mA/cm² above the band gap of 1.15 eV, of which a film 500 nm thick on a mirror, with no reflection at its front, absorbs 38.3. With only the radiative loss of a perfect absorber with that gap, a film's efficiency would be 30.1%.", "Spin–orbit coupling, which is left out, narrows the band gap by 0.07 eV, and may move the onsets by as much.", "The remaining notes are on the crystal's structure and ground state.", "Learned potentials relaxed some other structures of this formula and put them higher, and DFT didn't calculate them, so one may still be lower.", "At its size, the gap in r²SCAN+rVV10 is typically 20 to 40% too narrow, by our tests, and can be under half the real one."]}, "run_times": {"this_property": ["HSE06 single point with band energies (28 atoms, 10 k-points, bands at 2 k-points): 35 s on 32 vCPUs (AMD EPYC).", "r²SCAN+rVV10 single point with independent-particle optics (28 atoms, 40 k-points, 20-point k-mesh for the optics, 380 bands, k·p interpolation between the k-points): 1.8 min on 16 vCPUs (AMD EPYC).", "r²SCAN+rVV10 single point with independent-particle optics (28 atoms, 40 k-points, 1 k-point for the optics, 104 empty bands): 46 s on 16 vCPUs (AMD EPYC).", "Together these used 59 vCPU-minutes."]}}